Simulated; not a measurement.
{"formula": "Ti3PtZn2", "space_group": "P4mm", "property": "orbital make-up of the electronic states", "method": {"name": "r²SCAN, with Löwdin's projections of the states", "program": "our DFT code", "known_error": "In our tests on 61 crystals, our DFT code and VASP agreed within 0.05 eV on a centre and 1 point on a share nine times in ten, but another choice of orbitals often changes a share by 10 to 60% of itself, and typically moves a centre by 0.1 eV, or by 0.3 for an early metal's d and 0.7 for a metal's p."}, "notes": ["Our DFT code projects the states on free atoms' orbitals, made orthogonal by Löwdin's method, and our own script averages over energy, so counts and shares are approximate.", "A shell's centre is the mean energy of the middle 80% of its filled states, over all its element's atoms, and its marks are the means around their 10% and 90% points. Its count includes its share of the bonds, so a formally empty shell has one too.", "In our tests against measurement (in arXiv:1505.05245 and arXiv:2007.11150), r²SCAN put the d states of Zn and Cd 1.6 to 3.2 eV too high.", "Energies are from the Fermi level, and states are counted down to −12 eV, or −17 for Ti 3d and Zn 3d. A shell may have gaps between its marks, so its centre is a mean and needn't be a level. Weight in a distant band can pull a mark far out, and the centre too.", "Densities of states are of both spins, and are converged to about 5%, except beside narrow peaks and in dips. Those at the Fermi level are averaged over about 0.1 eV, so beside a steep edge they take in its tail.", "The rest of the states lies in shells that aren't named, such as most elements' outer s, or in no orbital, as between the atoms. Most metals' empty p shells aren't projected on, so their neighbours' counts and shares take in part of that weight.", "These states are calculated without spin–orbit coupling, which would split Pt 5d."], "caution": "The crystal's structure or ground state is in some doubt; see the notes after the results.", "values": {"filled_shells": {"Ti 3d": {"electrons_per_atom": 3.0, "centre_eV": -1.59, "lower_mark_eV": -4.5, "upper_mark_eV": -0.4}, "Pt 5d": {"electrons_per_atom": 9.0, "centre_eV": -4.06, "lower_mark_eV": -5.8, "upper_mark_eV": -2.3}, "Zn 3d": {"electrons_per_atom": 9.9, "centre_eV": -7.44, "lower_mark_eV": -7.8, "upper_mark_eV": -7.0}}, "states_at_the_fermi_level_per_eV_per_atom": 0.54, "mean_states_per_eV_per_atom_in_ranges_from_the_fermi_level": {"−1.5 to 0 eV": 0.81, "−0.3 to 0 eV": 0.49, "0 to 0.3 eV": 0.54, "0 to 1.5 eV": 1.0}, "shares_at_the_fermi_level_percent": {"Ti 3d": 81, "Pt 5d": 4, "Zn 3d": 1, "the rest": 14}, "states_at_the_fermi_level_per_eV_per_atom_of_its_element": {"Ti 3d": 0.88, "Pt 5d": 0.15, "Zn 3d": 0.013}}, "structure": {"cell": {"a": 3.236, "c": 8.918}, "sites": [["Ti", "1a", 0, 0, 0], ["Ti", "1a", 0, 0, 0.3414], ["Ti", "1b", 0.5, 0.5, 0.5242], ["Pt", "1b", 0.5, 0.5, 0.8514], ["Zn", "1a", 0, 0, 0.6877], ["Zn", "1b", 0.5, 0.5, 0.1754]], "relaxed_in": "r²SCAN", "starting_structure": "a calculated one from the Open Quantum Materials Database"}, "ground_state": {"method": "r²SCAN", "program": "our DFT code", "energy_above_hull_meV_per_atom": 84, "magnetic_order": "antiferromagnetic"}, "notes_on_the_results": {"notes": ["Within 1.5 eV of the Fermi level the density of states, per eV and atom and averaged over about 0.1 eV, is highest (1.52) at +1.45 eV. Within 1.5 eV of the Fermi level it is lowest (0.44) at −0.10 eV.", "The remaining notes are on the crystal's structure and ground state.", "Only some starts reach its moments, and DFT often gives such a metal moments that the real one lacks, so this one's may not be real."]}, "run_times": {"this_property": ["Our DFT code, r²SCAN single point with density of states (12 atoms, 256 k-points, 1,568-point k-mesh for the density of states, spin-polarised): 49 s on 16 vCPUs (AMD EPYC)."]}}